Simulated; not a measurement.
{"formula": "Sn5Se7", "space_group": "C2/m", "property": "surface energy and work function", "of": {"face": "(1 0 0)", "terminations": ["Sn, with Se at 0.22 Å and Se at 1.95 Å beneath it as cut", "Sn, with Se at 1.36 Å beneath it as cut"]}, "method": {"name": "r²SCAN+rVV10 on a slab", "program": "dft", "known_error": "In our r²SCAN tests, work functions were 0.2 eV too low on average and up to 0.7 (37 faces of 16 crystals), and five elements' mean surface energies within 21% of measurement; compounds' are untested."}, "notes": ["The surface stress is rough: in our test on one face of a metal, it went from 0.8 to 1.9 N/m with the mesh and the thickness.", "The cut isn't flat, but goes round some atoms.", "The slab's two sides differ, so its energy and stress are their means, and any pair of numbers is in the order of the terminations.", "The slab is bare and stoichiometric. A learned potential (PET-OMat) chose its cut and starting positions, from which r²SCAN+rVV10 relaxed it, with its middle held. A reconstruction may have been missed, and no other thickness was tried.", "The values leave out spin–orbit coupling."], "caution": "Some of these results are doubtful; see the notes after them.", "values": {"mean_surface_energy_J_per_m2": 0.29, "work_function_eV": [4.84, 4.43], "mean_tensile_surface_stress_averaged_over_directions_N_per_m": 0.7, "outer_atoms_move_out_from_slab_middle_A": [{"Sn": -0.4}, {"Sn": 0.03}]}, "structure": {"cell": {"a": 13.222, "b": 4.012, "c": 12.471, "beta": 104.15}, "sites": [["Sn", "2a", 0, 0, 0], ["Sn", "4i", 0.1245, 0, 0.4388], ["Sn", "4i", 0.3349, 0, 0.1815], ["Se", "2d", 0, 0.5, 0.5], ["Se", "4i", 0.0131, 0, 0.7879], ["Se", "4i", 0.2697, 0, 0.6378], ["Se", "4i", 0.3523, 0, 0.9609]], "relaxed_in": "r²SCAN+rVV10", "starting_structure": "a calculated one from the Alexandria database", "slab": {"atoms": 24, "thickness_A": 12.8, "surface_cell": {"a": 4.01, "b": 12.47, "gamma": 90.0}}}, "ground_state": {"method": "r²SCAN+rVV10", "program": "dft", "energy_above_hull_meV_per_atom": 28, "magnetic_order": "none"}, "notes_on_the_results": {"notes": ["The atoms of so soft a crystal can stay where the learned potential left them, with forces under the limit, so the outer atoms' moves are unsure.", "The cut breaks 6.0 Sn–Se (2.82 to 2.96 Å) bonds per nm², besides 8.0 Sn–Se (3.34 Å) contacts, for the two new faces together.", "Another cut of this face gives 0.37 J/m², as the mean of its two sides."]}, "run_times": {"this_property": ["The learned potential PET-OMat, first guess at the structure, which DFT may not use (12 atoms): 10 s on 4 vCPUs (Intel Xeon).", "The learned potential PET-OMat, screening and relaxations of candidate slabs, 3 runs (at most 112 atoms): from 52 s (1 face) to 5.9 min (14 faces) on 16 vCPUs (AMD EPYC), summing to 8.3 min.", "r²SCAN+rVV10 relaxation in a fixed cell, 4 runs (cell with vacuum): from 37 s (12 atoms, 81 k-points, 8 steps) to 2.1 min (72 atoms, 9 k-points, 7 steps) on 16 vCPUs (AMD EPYC), summing to 4.5 min.", "r²SCAN+rVV10 single point, 5 runs: from 32 s (12 atoms, 112 k-points, cell with vacuum) to 2.1 min (72 atoms, 25 k-points, cell with vacuum) on 16 vCPUs (AMD EPYC), summing to 6.2 min.", "r²SCAN+rVV10 single point (12 atoms, 672 k-points): 54 s on 16 vCPUs (AMD EPYC).", "r²SCAN+rVV10 single point (12 atoms, 770 k-points): 4 s on one H100 GPU.", "r²SCAN+rVV10 single point with band energies (72 atoms, 25 k-points, bands at 14 k-points, cell with vacuum): 3.1 min on 16 vCPUs (AMD EPYC).", "Together these used 6.2 vCPU-hours and 4 s of an H100.", "These runs were for 4 cuts of its faces together."]}}